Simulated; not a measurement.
{"formula": "FePdAu2", "space_group": "P4/mmm", "property": "band gap", "method": {"name": "HSE06, without phonons or spin–orbit coupling", "program": "dft", "known_error": "In our tests HSE06 closed several narrow gaps, of up to 0.3 eV, and an optical one of 0.75 eV. A zero can also be false where the real crystal has a lower symmetry."}, "notes": ["The remaining notes are on the crystal's structure and ground state.", "r²SCAN puts the magnetic metals Cr, Fe and Co too low in energy beside many of their compounds, so one that has been made can seem unstable, most of all where that element is among its competing phases.", "r²SCAN can give a metal moments that are too large, or that the real one lacks, and can choose the wrong order."], "structure": {"cell": {"a": 2.856, "c": 7.658}, "sites": [["Fe", "1a", 0, 0, 0], ["Pd", "1b", 0, 0, 0.5], ["Au", "2h", 0.5, 0.5, 0.2389]], "relaxed_in": "r²SCAN", "starting_structure": "a calculated one from the Alexandria database"}, "values": {"band_gap_eV": 0.0}, "ground_state": {"method": "r²SCAN", "program": "dft", "energy_above_hull_meV_per_atom": 57, "band_gap_eV": 0.0, "band_gap_with_spin_orbit_eV": 0.0, "magnetic_order": "ferromagnetic"}, "notes_on_the_results": {"notes": ["Neither spin has a gap at the Fermi level in HSE06."]}, "run_times": {"this_property": ["HSE06 single point with band energies (4 atoms, 288 k-points, bands at 8 k-points, spin-polarised): 22 s on 16 vCPUs (Intel Xeon).", "HSE06 single point (4 atoms, 288 k-points, spin-polarised): 16 s on 16 vCPUs (AMD EPYC).", "Together these used 10 vCPU-minutes."]}}